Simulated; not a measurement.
{"formula": "ZrCo2Sn2", "space_group": "Pmmn", "property": "Bader charges", "method": {"name": "r²SCAN, with Bader's analysis of the density", "program": "our DFT code", "known_error": "In our tests on over 100 crystals, our DFT code's and VASP's mean charges of an element differed by 0.01 e in the median, and by about 0.3 e at most, in perchlorates, where our DFT code's match a calculation with all the electrons."}, "notes": ["Sites are numbered by element in the order of the structure's list, and are given only where an element's atoms differ by 0.05 e or more.", "A Bader charge is not an oxidation state: in a salt it's usually smaller, and in an alloy it also counts how the atoms share the space.", "Our own script averages the atoms' charges, and gives any maximum of the density on a bond between two like atoms of a non-metal or metalloid to those atoms.", "Electrons between the atoms, as in an electride, count as an atom's unless the density has a maximum there.", "The values leave out spin–orbit coupling.", "The remaining notes are on the crystal's structure and ground state.", "r²SCAN puts the magnetic metals Cr, Fe and Co too low in energy beside many of their compounds, so one that has been made can seem unstable, most of all where that element is among its competing phases. r²SCAN puts grey tin, the reference for Sn, about 0.1 eV per atom too far below white tin, the metal (against the real difference in Mehl et al., arXiv:2010.07168). So a metal's formation energy can be about 0.1 eV too high for each Sn atom, as our fit to measured intermetallics also finds, with a wide scatter. That changes its energy above the hull only where elemental Sn is a competing phase.", "r²SCAN can give a metal moments that are too large, or that the real one lacks, and can choose the wrong order."], "caution": "The crystal's structure or ground state is in some doubt; see the notes after the results.", "structure": {"origin_choice": 2, "cell": {"a": 4.312, "b": 4.394, "c": 9.338}, "sites": [["Zr", "2a", 0.25, 0.25, 0.172], ["Co", "2b", 0.25, 0.75, 0.3292], ["Co", "2b", 0.25, 0.75, 0.9988], ["Sn", "2a", 0.25, 0.25, 0.4963], ["Sn", "2a", 0.25, 0.25, 0.8313]], "relaxed_in": "r²SCAN", "starting_structure": "a calculated one from the Alexandria database"}, "values": {"mean_charges_e": {"Zr": 1.46, "Co": -0.71, "Sn": -0.01}, "charges_of_unlike_sites_e": {"Co1": -0.75, "Co2": -0.68, "Sn1": 0.13, "Sn2": -0.16}, "mean_basin_volumes_Å3": {"Zr": 14.3, "Co": 15.3, "Sn": 21.7}}, "ground_state": {"method": "r²SCAN", "program": "our DFT code", "energy_above_hull_meV_per_atom": 84, "magnetic_order": "antiferromagnetic", "kind_of_order_is_decided_in_this_method": false}, "notes_on_the_results": {"notes": ["The remaining notes are on the crystal's structure and ground state.", "The magnetic order is undecided, since the lowest states are too close to rank with confidence."]}, "run_times": {"this_property": ["Our DFT code, r²SCAN single point with Bader charges (20 atoms, 252 k-points, spin-polarised): 63 s on 16 vCPUs (AMD EPYC)."]}}